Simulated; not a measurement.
{"formula": "Sr2La2MgMnO8", "space_group": "Pmm2", "property": "effective masses", "method": {"name": "r²SCAN+U without spin–orbit coupling or phonons, as the bare bands' conductivity masses, averaged over each edge's carriers at 300 K", "program": "The DFT code and BoltzTraP2 26.3.1"}, "notes": ["A carrier's mass is the harmonic mean over directions.", "The distance to the next band is the least at one k-point, among the states within 0.1 eV of the edge.", "The moments are held in their order, which a real crystal may have lost at 300 K. Another order, even of nearly the same energy, can halve or double a heavy mass.", "Values are capped at 50 mₑ. A heavier mass is only rough, and the interpolation's noise can make it far too light.", "These masses can depend strongly on the U, and with the same U two codes differed by a quarter in one of our tests. Real carriers in such a crystal may hop as small polarons, which are left out.", "The remaining notes are on the crystal's structure and ground state.", "In our tests on oxides, the gap in r²SCAN with a U missed measured ones by 0.5 eV on average, and was about as often too wide as too narrow.", "r²SCAN+U can choose the wrong magnetic order, or give one to a crystal that really has none."], "caution": "Some of these results are doubtful; see the notes after them.", "values": {"electron_mass_mₑ": "over 50", "electron_masses_by_direction_mₑ": {"along c": 23, "along a": "over 50", "along b": "over 50"}, "electron_density_of_states_mass_mₑ": 12, "effective_density_of_conduction_states_at_300_K_per_cm3": 1.1e+21, "distance_to_the_next_conduction_band_of_its_spin_eV": 0.28, "hole_mass_mₑ": 4.1, "hole_masses_by_direction_mₑ": {"along c": 2.8, "along b": 3.8, "along a": 9.8}, "hole_density_of_states_mass_mₑ": 6.0, "effective_density_of_valence_states_at_300_K_per_cm3": 3.7e+20, "distance_to_the_next_valence_band_of_its_spin_eV": 0.0}, "structure": {"cell": {"a": 5.441, "b": 5.442, "c": 12.533}, "sites": [["Sr", "1a", 0, 0, 0], ["Sr", "1a", 0, 0, 0.2821], ["Sr", "1b", 0, 0.5, 0.4975], ["Sr", "1c", 0.5, 0, 0.7846], ["La", "1b", 0, 0.5, 0.7786], ["La", "1c", 0.5, 0, 0.5031], ["La", "1d", 0.5, 0.5, -0.0001], ["La", "1d", 0.5, 0.5, 0.2816], ["Mg", "1c", 0.5, 0, 0.1391], ["Mg", "1d", 0.5, 0.5, 0.6413], ["Mn", "1a", 0, 0, 0.6413], ["Mn", "1b", 0, 0.5, 0.1435], ["O", "1a", 0, 0, 0.4837], ["O", "1a", 0, 0, 0.7979], ["O", "1b", 0, 0.5, 0.2978], ["O", "1b", 0, 0.5, 0.9757], ["O", "1c", 0.5, 0, 0.3179], ["O", "1c", 0.5, 0, 0.9748], ["O", "1d", 0.5, 0.5, 0.4672], ["O", "1d", 0.5, 0.5, 0.8144], ["O", "4i", 0.2408, 0.2446, 0.6413], ["O", "4i", 0.2459, 0.263, 0.1424]], "relaxed_in": "r²SCAN+U (U = 1.7 eV on Mn)", "starting_structure": "a calculated one from the Materials Project"}, "ground_state": {"method": "r²SCAN+U", "program": "dft", "energy_above_hull_meV_per_atom": 0, "magnetic_order": "antiferromagnetic"}, "notes_on_the_results": {"notes": ["Electrons: 22.7 mₑ along c, 87 along a and 250 along b, with a harmonic mean of 50. Their density-of-states mass, with all bands and valleys, is 12.1 mₑ. At the edge's own wavevector, the next band of its spin lies 0.30 eV higher. Among the states within 0.1 eV of the edge, that vertical distance falls to about 0.28 eV.", "The magnetic cell is twice as large as the crystal's primitive cell. That folds the bands, so the next band can be the same one, brought from another wavevector."], "on_the_method": {"known_error": "We have no test on magnets or on bands as narrow as its electrons' and holes', whose masses depend strongly on the functional and the U, and whose real carriers often hop as small polarons."}}, "run_times": {"this_property": ["r²SCAN+U single point with band energies, 10 runs (56 atoms, 72 k-points, spin-polarised): from 56 s (bands at 9 k-points) to 8.3 min (bands at 160 k-points) on 16 vCPUs (AMD EPYC), summing to 52 min.", "BoltzTraP2, band interpolation and Boltzmann transport (56 atoms, 32 bands, 433 irreducible k-points): 18 s on 4 vCPUs (AMD EPYC).", "Together these used 14 vCPU-hours."]}}